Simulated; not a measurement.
{"formula": "CeNi5B2", "space_group": "Immm", "property": "electric field gradients and quadrupole couplings", "method": {"name": "r²SCAN", "program": "our DFT code", "known_error": "In our tests on 74 crystals, 83 quadrupole couplings of various elements lay typically 10% from the measured ones, and within 25% four times in five, though small ones can be far off."}, "notes": ["The gradients are for atoms at rest. Vzz is the tensor's principal value of largest size. A coupling is the size of eQVzz/h, for the isotope's tabulated quadrupole moment Q (Stone, IAEA, INDC(NDS)-0833, 2021). A site's number counts its element's sites in the structure's order.", "Spin–orbit coupling is left out, which can move the gradients at and beside Ce. In our tests it moved some heavy elements' by next to nothing, and Bi's in Bi₂Se₃ by over half.", "The remaining notes are on the crystal's structure and ground state.", "r²SCAN leaves the 4f electron of trivalent Ce at the Fermi level, which can make an insulator a metal. A partly filled 4f shell has several states in r²SCAN, and a calculation can end in one that is up to 0.1 eV per atom above the lowest."], "caution": "Some of these results are doubtful; see the notes after them.", "values": {"sites": {"Ce": {"Vzz_1e21_V_per_m2": null}, "Ni1": {"Vzz_1e21_V_per_m2": 2.22, "asymmetry": 0.18, "isotope": "61Ni", "quadrupole_coupling_size_MHz": 8.68, "highest_NQR_line_MHz": 4.36}, "Ni2": {"Vzz_1e21_V_per_m2": -1.95, "asymmetry": 0.91, "isotope": "61Ni", "quadrupole_coupling_size_MHz": 7.66, "highest_NQR_line_MHz": 4.33}, "B": {"Vzz_1e21_V_per_m2": 0.47, "asymmetry": 0.35, "Vzz_axis": "along a", "isotope": "11B", "quadrupole_coupling_size_MHz": 0.463, "highest_NQR_line_MHz": 0.236}}}, "structure": {"cell": {"a": 3.448, "b": 6.136, "c": 8.461}, "sites": [["Ce", "2a", 0, 0, 0], ["Ni", "2d", 0.5, 0, 0.5], ["Ni", "8l", 0, 0.1914, 0.3413], ["B", "4j", 0.5, 0, 0.2644]], "relaxed_in": "r²SCAN", "starting_structure": "a calculated one from the Alexandria database"}, "ground_state": {"method": "r²SCAN", "program": "our DFT code", "energy_above_hull_meV_per_atom": 39, "magnetic_order": "none"}, "notes_on_the_results": {"notes": ["In 10²¹ V/m², Vzz comes out as −11.1 (asymmetry 0.19) at Ce. That isn't given as a value, since the f shell may be partly filled, and this calculation can't be relied on for which of its orbitals are filled.", "By Löwdin's projections, B's p orbital along the axis of Vzz holds 0.89 electrons, and the two across it 0.96 each on average. These counts move charge from anions to cations, so they compare only between sites with like neighbours, and to about 0.03 electron. In our tests an imbalance of under 0.2 electron followed the gradient poorly.", "The gradient at Ni1 and Ni2 is less sure than the known error says. In our repeats of gradients over 0.3 × 10²¹ V/m² that passed our other checks, our DFT code's and VASP's sizes differed by over a quarter at 17 of 48 sites of Ni and 12 of 44 of Ir, against 4% of all others.", "At Ni1 and Ni2, a coarser mesh of k-points may change the gradient by up to a quarter, or by 0.04 × 10²¹ V/m² where it is small.", "Where the asymmetry is near 1, Vzz's sign and axis say little."]}, "run_times": {"this_property": ["Our DFT code, r²SCAN single point with electric field gradients, 2 runs (8 atoms): 9 s (2,160 k-points) and 56 s (4,608 k-points) on 16 vCPUs.", "Our DFT code, r²SCAN single point (8 atoms, 1,152 k-points): 1.7 min on 4 vCPUs (Intel Xeon).", "Together these used 24 vCPU-minutes."]}}